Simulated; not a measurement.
{"formula": "Sc3PtC", "space_group": "Pm-3m", "property": "Bader charges", "method": {"name": "r²SCAN, with Bader's analysis of the density", "program": "our DFT code", "known_error": "In our tests on over 100 crystals, our DFT code's and VASP's mean charges of an element differed by 0.01 e in the median, and by about 0.3 e at most, in perchlorates, where our DFT code's match a calculation with all the electrons."}, "notes": ["A Bader charge is not an oxidation state: in a salt it's usually smaller, and in an alloy it also counts how the atoms share the space.", "Our own script averages the atoms' charges, and gives any maximum of the density on a bond between two like atoms of a non-metal or metalloid to those atoms.", "Electrons between the atoms, as in an electride, count as an atom's unless the density has a maximum there.", "The values leave out spin–orbit coupling."], "caution": "The crystal's structure or ground state is in some doubt; see the notes after the results.", "structure": {"cell": {"a": 4.427}, "sites": [["Sc", "3c", 0, 0.5, 0.5], ["Pt", "1a", 0, 0, 0], ["C", "1b", 0.5, 0.5, 0.5]], "relaxed_in": "r²SCAN", "starting_structure": "a calculated one from the Alexandria database"}, "values": {"mean_charges_e": {"Sc": 1.63, "Pt": -2.63, "C": -2.27}, "mean_basin_volumes_Å3": {"Sc": 11.0, "Pt": 37.6, "C": 16.2}}, "ground_state": {"method": "r²SCAN", "program": "our DFT code", "energy_above_hull_meV_per_atom": 85, "magnetic_order": "antiferromagnetic"}, "notes_on_the_results": {"notes": ["The remaining notes are on the crystal's structure and ground state.", "Another structure of this formula, one built by analogy with a form of Sc₃AgC, in space group Imma, lies 79 meV per atom below the crystal.", "DFT often gives a metal weak moments that the real one lacks, so this one's may not be real."]}, "run_times": {"this_property": ["Our DFT code, r²SCAN single point with Bader charges, 2 runs (10 atoms, 512 k-points, spin-polarised): 12 to 26 s each on 16 vCPUs."]}}